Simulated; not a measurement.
{"formula": "RbSn2(PO4)3", "space_group": "R-3", "property": "point defect", "of": {"defect": "interstitial H"}, "method": {"name": "r²SCAN supercell at one k-point, searched from several starting structures in PBEsol, corrected for its size, and set against HSE06's band edges", "program": "VASP 6.6.1, with our DFT code for the band edges and the permittivity, and pydefect 0.10.1 for the correction"}, "notes": ["Charges from +1 to −1 were calculated, in a supercell of 108 atoms whose images lie 9.4 Å apart. There, at one mean-value k-point, away from Γ, VASP relaxed eleven defect structures with PBEsol, and then, with r²SCAN, the best at each charge that the defect held. A relaxation stops, often at its first step in the second functional, once it is predicted to gain under 4 meV more in the first or 8 meV in the second, and that gain is counted. One that runs out of steps may have up to 50 meV left. The size correction (after Kumagai and Oba) uses a static permittivity of 6.7.", "Only its likeliest places were calculated, so a lower one may have been missed. Only the nearest neighbours are listed, so longer bonds may be left out. HSE06 often makes so wide a gap too narrow, by a few tenths of an eV or, in the widest, by over 2 eV, so levels may lie further from one edge or both than is given, and one just inside the true gap may be missed. The edges' error also passes into the formation energies of charged states, and of those with a shallow or localised carrier.", "The remaining notes are on the crystal's structure and ground state.", "The gap in r²SCAN is typically 20 to 30% too narrow, by our tests."], "values": {"host_band_gap_eV": 5.7, "stable_charges": [1, -1], "transition_levels": [{"charges": "+1/-1", "above_valence_band_eV": 4.55, "below_conduction_band_eV": 1.15}], "formation_energy_with_fermi_level_at_valence_band_top_eV": {"+1": -2.15, "0": 2.64, "-1": 6.94}, "formation_energy_with_fermi_level_in_mid_gap_eV": 0.7, "growth_for_these_energies": {"favours_the_defect": "most", "chemical_potentials_from_elements_at_0_K_eV": {"H": -0.71}, "in_equilibrium_with": ["H₂ gas at 1000 K and 1 bar"]}, "capture_of_a_carrier": {"charge_before": -1, "captures": "hole", "zero_phonon_line_eV": 4.31, "relaxation_energy_eV": 1.62, "mean_phonon_energy_meV": 67, "huang_rhys_factor": null, "classical_barrier_to_nonradiative_capture_eV": 1.11, "emission_peak_if_radiative_eV": 2.68, "emission_width_at_300_K_eV": 0.84}}, "structure": {"cell": {"a": 8.332, "c": 24.115}, "sites": [["Rb", "3a", 0, 0, 0], ["Rb", "3b", 0, 0, 0.5], ["Sn", "6c", 0, 0, 0.1493], ["Sn", "6c", 0, 0, 0.3443], ["P", "18f", 0.0017, 0.2894, 0.2505], ["O", "18f", 0.0299, 0.8265, 0.0955], ["O", "18f", 0.0392, 0.2174, 0.1965], ["O", "18f", 0.0743, 0.8557, 0.3964], ["O", "18f", 0.0896, 0.8593, 0.7042]], "relaxed_in": "r²SCAN", "starting_structure": "a measured one from the Crystallography Open Database"}, "ground_state": {"method": "r²SCAN", "program": "our DFT code", "energy_above_hull_meV_per_atom": 0, "magnetic_order": "none"}, "notes_on_the_results": {"notes": ["Aligned by the mean electrostatic potential, HSE06's valence-band top lies 0.86 eV below r²SCAN's, and its conduction-band bottom 0.28 eV above r²SCAN's, whose gap is 4.56 eV with the supercell's settings. These values leave out spin–orbit coupling, which hardly changes the ground state's gap. Unless it is said below, a deep level stays put while those edges move, so its depth changes by that edge's shift.", "The level (+1/−1) takes more than one electron at once (negative U), and there the charge 0 lies 0.24 eV higher.", "At a charge of +1, it has 1 O at 1.02 Å. At a charge of −1, it has 1 O at 1.00 Å, and 3 O atoms have moved 0.8 to 1.1 Å off their sites.", "At a charge of −1 the defect can capture a hole from the valence-band top, which frees 4.31 eV. The atoms then move, by 7.5 amu^½ Å in mass-weighted distance, and give 1.62 eV to phonons, so the emission peaks at 2.68 eV. Of that relaxation, 0.30 eV is the correction for the cell's size, mostly for the ions' polarisation beyond it. The motion and its forces are only those within the cell. By the forces that set off that motion, the phonons' mean energy is 67 meV, and so the Huang–Rhys factor is 24. That makes the band 0.78 eV wide at half its height in the cold, and 0.84 eV at 300 K. The two states' parabolas cross 1.1 eV up, which is the classical barrier to capture without light. Any error in HSE06's gap passes into these energies. This capture is at the level (0/−1), 4.31 eV above the valence-band top and 1.40 eV below the conduction-band bottom. That isn't among the levels above, since the state at a charge of 0 misses being stable by 0.24 eV where it comes nearest. In that state, with one unpaired electron and 49% of the atoms' spin on one Sn, it has 1 O at 1.01 Å. Stiff modes rule the phonons' mean energy, and far softer ones the atoms' motion, so that Huang–Rhys factor can't be trusted. The hole is taken from its band's edge, though by this method it first traps itself in this crystal, by 0.92 eV, which would lower the zero-phonon line by as much. In our tests in GaN, this method's emission peaks were 0.15 to 0.9 eV too low.", "In r²SCAN the lowest state at a charge of −1 came from the proton's own structure, and lies 0.01 eV below the best from the other starting structures. From +1 to that state the H stays bonded to O, and one Sn–O bond lengthens from 2.03 to 2.59 Å.", "H is bonded at −1 as it is at +1, so it isn't a hydride there, and the two electrons are on the host.", "H₂ is taken as no richer than at 1000 K and 1 bar, and all else is at 0 K. Steam and hydrogen's other gaseous compounds are counted only as solids at 0 K, so in a crystal that hydrogen reduces easily the true formation energy is higher. With the Fermi level less than 2.15 eV above the valence-band top its energy is below zero, so it would form until it had pushed the Fermi level back."], "on_the_method": {"known_error": "This sort of defect wasn't checked systematically, but donors' levels deeper than 0.1 eV were 0.4 eV from measured ones on average, and anion vacancies' 0.6 eV; formation energies were 0.5 eV off for Schottky and Frenkel pairs, nearly all in halides, and a like calculation of neutral oxygen vacancies was 0.8 eV off."}}, "run_times": {"this_property": ["Our DFT code, r²SCAN single point (36 atoms, 25 k-points): 11 s on 4 vCPUs (AMD EPYC).", "Our DFT code, HSE06 single point (36 atoms, 16 k-points): 59 s on 16 vCPUs (AMD EPYC).", "Our DFT code, r²SCAN single point with band energies (36 atoms, 50 k-points, bands at 4 k-points): 9 s on 16 vCPUs (AMD EPYC).", "Our DFT code, r²SCAN DFPT Γ-point phonons, permittivity and Born charges with their ground state (36 atoms, 25 k-points, further k-points of its own for the field's response): 83 s on 16 vCPUs (AMD EPYC).", "pydefect, finite-size charge corrections, 13 runs: 2 to 4 s each on 4 vCPUs (AMD EPYC), summing to 43 s.", "Its runs, timed or not, include those on the perfect crystal, and any on an element, but not those behind its hull of competing phases."]}}